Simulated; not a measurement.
{"film": "amorphous Si₃N₄", "guest": "Ti", "charge": "0", "method": "Plane-wave PAW DFT in our DFT code, at Γ, in fixed periodic cells with one added atom of the guest. Many starts were proposed by a learned potential, and r²SCAN found every structure here, with a cutoff of 330 eV, coarse grids and a held total spin. Energies are single points at those structures, with a free spin and the program's search for lower electronic states, in r²SCAN, r²SCAN+rVV10 and PBEsol at 570 eV, and in HSE06 and DD-PBE0 at 510 eV. (The cutoffs are smooth, and the program's warnings quote their upper ends, 10% higher.) Another method may prefer another site, spin or path than r²SCAN's. DD-PBE0 is PBE0 with 1/ε∞ of exact exchange, here 0.24. A full shell with a wide gap was tested for a magnetic state only in r²SCAN. There is no spin–orbit coupling, and no thermal or zero-point term. A cell's highest filled and lowest empty Kohn–Sham levels are given where they lie at the guest, shifted for its images, which can put them outside the gap.", "cells": "The film is modelled by 6 periodic cells, with no surface, which were chosen from 32 for a low energy, a wide gap and few dangling bonds. First learned NEP potentials quenched them from the melt at a median rate of about 20 K/ps and a chosen density, with springs against gas molecules, and the learned PET-MAD-S 1.6 annealed those. r²SCAN, in an earlier build of our DFT code, then aged each by keeping whichever of over 100 local disturbances lowered it, and r²SCAN+rVV10 relaxed it to zero stress. This record uses 4 of them.", "check_against_measurements": "This film and charge haven't been checked. In the method's main check, which it missed, singly charged ions' barriers in SiO₂ and As₂Se₃ were about a quarter too low. Six looser comparisons were from 56% too low to 31% too high, and four disputed or doubtful measurements were missed by factors of 2 to 9.", "known_errors": "Cells' barriers scatter by a median 21% of their mean. A missed chain leaves a barrier too high, and a missed site too low. Searched twice as hard from another seed, 11 barriers under 2.8 eV moved by a mean of 7% (37% at worst). Higher ones are usually too high: 11 moved by a mean of 12% (39% at worst), mostly downwards. The RPA, at r²SCAN's structures, differed from 113 full shells' barriers by a mean of 4%, and VASP's r²SCAN from 14 barriers by 1%. In cells four times as large, 9 barriers at charge +1 moved by a mean of 1.4%, and 3 other saddles weren't found again. Real films have rarer and deeper traps, and other defects, than a few small cells do.", "film_alone": {"atoms_in_a_cell": {"N": 64, "Si": 48}, "density_g_per_cm3": 3.08, "r²SCAN_permittivity_at_Γ_as_a_median_of_three_cells": {"static": 8.44, "optical": 4.11}, "gap_at_Γ_eV": {"r²SCAN": 3.44, "r²SCAN+rVV10": 3.4, "PBEsol": 2.91, "HSE06": 4.31, "DD-PBE0": 4.98}, "flaws_summed_over_these_cells": {"N with 4 bonds": 14, "N with 2 bonds": 8, "Si with 5 bonds": 6}}, "definitions": "A cell's barrier is the highest top on the lowest chain of hops found that takes the guest from its lowest site to a site at least 10 Å away, and counts from the lowest site. The search, in r²SCAN, pulled the guest from the low sites in many directions, ran elastic bands between some of them, converged the saddles that mattered, and relaxed to both sides of each. The other methods were run only at the first site and r²SCAN's one or two highest tops, so they can miss their own highest. It's that atom's own barrier, with no field and no other defect. The charge is the whole cell's, and the barrier has no correction for its images. The film's strain energy is that of its atoms as they stand, with the guest taken away, over the untouched film. Its lasting change compares the last site with the first, each emptied and relaxed. Two of the film's atoms count as bonded up to 0.33 Å over their covalent radii's sum, unless both are Si, Ge, B or P and they share two or more N, O or C neighbours. A bond is listed as broken or made only if their distance also changes by over 0.5 Å, and a metal's contacts with metals, Si or Ge aren't listed.", "this_charge's_mean_energy_over_the_stablest_at_mid-gap_eV": {"r²SCAN": 0.0, "HSE06": 0.11}, "methods_spread_percent_of_r²SCAN's": 10, "methods_agree_on_the_cells'_order": true, "rates": {"about": "log₁₀ of the rate a second of such a move, from each method's mean barrier, with an assumed prefactor of 10¹³ a second, no field, and the film and the charge unchanged. An error of 0.2 eV is 1.5 powers of ten at 400 °C.", "100 °C": {"r²SCAN": -39.9, "r²SCAN+rVV10": -39.7, "PBEsol": -37.4, "HSE06": -42.6, "DD-PBE0": -42.6, "r²SCAN's_slowest_and_fastest_cells": [-46.9, -30.3]}, "400 °C": {"r²SCAN": -16.3, "r²SCAN+rVV10": -16.2, "PBEsol": -14.9, "HSE06": -17.8, "DD-PBE0": -17.8, "r²SCAN's_slowest_and_fastest_cells": [-20.2, -11.0]}}, "by_cell": {"cell 1": {"search": "6 paths that a learned potential proposed, 911 pulls (394 of them drawing together atoms of the film that had lost a bond) and 29 bands met 328 sites and 88 converged saddles, in 32,551 force calls, of which the last 3,288 gained little or nothing.", "r²SCAN": {"lowest_site": {"film's_bonds_changed": {"broken": {"Si–N": 4}, "made": {"Si–N": 2}}, "neighbours_Å": "N 2.05, N 2.15, N 2.19, Si 2.40, N 2.45, Si 2.57, N 2.72", "guest's_Bader_charge_e": 1.65, "cell's_moment_μB": 0, "highest_filled_level": {"over_the_film's_valence_edge_eV": 0.81, "share_on_the_guest": 0.44}, "lowest_empty_level": {"over_the_film's_valence_edge_eV": 2.37, "share_on_the_guest": 0.75}, "film's_strain_energy_eV": 5.96}, "highest_top": {"distance_from_the_lowest_site_Å": 8.6, "film's_bonds_changed_since_then": {"broken": {"Si–N": 4}, "made": {"Si–N": 3}}, "neighbours_Å": "N 1.89, N 1.91, N 2.04, N 2.47, N 2.69, Si 2.74", "guest's_Bader_charge_e": 1.9, "cell's_moment_μB": 0, "highest_filled_level": {"over_the_film's_valence_edge_eV": 0.2, "share_on_the_guest": 0.04}, "lowest_empty_level": {"over_the_film's_valence_edge_eV": 1.33, "share_on_the_guest": 0.73}, "film's_strain_energy_eV": 9.52}, "hops": [{"top_eV": 2.73, "neighbours_at_the_top_Å": "N 1.96, N 2.17, N 2.22, N 2.38, Si 2.53, N 2.70, N 2.85", "next_site_eV": 1.76, "neighbours_there_Å": "N 1.87, N 1.96, N 2.26, N 2.34, Si 2.49", "guest_moves_Å": 5.6, "film's_largest_move_Å": 0.9, "lesser_sites_passed": 7}, {"top_eV": 2.68, "neighbours_at_the_top_Å": "N 1.80, N 2.00, N 2.19, Si 2.41, N 2.41, N 2.44", "next_site_eV": 0.86, "neighbours_there_Å": "N 1.82, N 2.06, N 2.09, N 2.17, N 2.42, Si 2.44", "guest_moves_Å": 1.5, "film's_largest_move_Å": 1.2, "lesser_sites_passed": 1}, {"top_eV": 3.2, "neighbours_at_the_top_Å": "N 1.89, N 1.91, N 2.04, N 2.47, N 2.69, Si 2.74", "next_site_eV": 1.96, "guest_moves_Å": 4.7, "film's_largest_move_Å": 2.0, "lesser_sites_passed": 4}, {"top_eV": 2.87, "next_site_eV": 1.95, "neighbours_there_Å": "N 1.90, N 2.04, N 2.26, N 2.30, N 2.43", "guest_moves_Å": 0.2, "film's_largest_move_Å": 1.0, "lesser_sites_passed": 1}, {"top_eV": 2.64, "next_site_eV": 1.7, "neighbours_there_Å": "N 1.96, N 2.09, N 2.16, N 2.30, Si 2.37, Si 2.54, N 2.68", "guest_moves_Å": 0.8, "film's_largest_move_Å": 2.2, "lesser_sites_passed": 5}, {"top_eV": 2.41, "neighbours_at_the_top_Å": "N 2.01, N 2.17, N 2.20, Si 2.25, N 2.33, N 2.89", "next_site_eV": 2.35, "guest_moves_Å": 1.7, "film's_largest_move_Å": 0.5, "lesser_sites_passed": 1}], "film's_bonds_changed_at_the_end": {"broken": {"Si–N": 3}, "made": {"Si–N": 4}}, "lasting_change_in_the_film_eV": -0.78}}, "cell 2": {"search": "7 paths that a learned potential proposed, 653 pulls (235 of them drawing together atoms of the film that had lost a bond) and 30 bands met 238 sites and 50 converged saddles, in 23,741 force calls, of which the last 7,539 gained little or nothing.", "r²SCAN": {"lowest_site": {"film's_bonds_changed": {"broken": {"Si–N": 5}, "made": {"Si–N": 3}}, "neighbours_Å": "N 1.88, N 2.04, N 2.06, Si 2.39", "guest's_Bader_charge_e": 1.65, "cell's_moment_μB": 0, "highest_filled_level": {"over_the_film's_valence_edge_eV": 1.39, "share_on_the_guest": 0.38}, "lowest_empty_level": {"over_the_film's_valence_edge_eV": 3.48, "share_on_the_guest": 0.58}, "film's_strain_energy_eV": 6.16, "atoms_within_3.6_Å_of_the_guest_xyz": "N 1.66 -0.78 -0.37; N -1.30 -0.93 1.27; N -0.92 0.41 -1.79; Si 1.34 1.87 0.65; Si 0.24 1.61 -1.81; Si 2.25 -1.33 1.20; N 1.18 -0.92 2.51; N -0.10 2.88 0.83; Si 2.53 0.02 -1.66; N -0.19 -3.06 -0.23; Si -1.39 -2.67 0.97; Si -0.52 -1.33 2.93; N -2.37 -1.80 -1.37; Si -2.32 -0.32 -2.34; N 1.64 1.06 -2.70; Si -0.94 -2.74 -1.74; Si -2.65 -0.29 2.15; Si -1.20 2.45 2.07; N -2.52 1.39 2.07"}, "highest_top": {"distance_from_the_lowest_site_Å": 6.2, "film's_bonds_changed_since_then": {"broken": {"Si–N": 6}, "made": {"Si–N": 6}}, "neighbours_Å": "N 1.75, N 2.00, N 2.18, N 2.53, Si 2.55", "guest's_Bader_charge_e": 1.71, "cell's_moment_μB": 0, "lowest_empty_level": {"over_the_film's_valence_edge_eV": 2.0, "share_on_the_guest": 0.4}, "film's_strain_energy_eV": 10.23}, "hops": [{"top_eV": 4.25, "neighbours_at_the_top_Å": "N 2.02, N 2.06, Si 2.24, Si 2.37, N 2.37, N 2.38, Si 2.50", "next_site_eV": 1.16, "neighbours_there_Å": "N 2.02, N 2.21, Si 2.24, N 2.25, N 2.25, Si 2.55, N 2.82", "guest_moves_Å": 5.7, "film's_largest_move_Å": 2.3, "lesser_sites_passed": 10}, {"top_eV": 4.25, "neighbours_at_the_top_Å": "N 1.88, N 2.19, Si 2.25, N 2.43, N 2.75, Si 3.07", "next_site_eV": 0.53, "neighbours_there_Å": "N 2.05, N 2.10, N 2.10, N 2.29, Si 2.38, N 2.50, N 2.73", "guest_moves_Å": 3.3, "film's_largest_move_Å": 1.8, "lesser_sites_passed": 7}, {"top_eV": 2.13, "neighbours_at_the_top_Å": "N 2.01, N 2.04, N 2.12, N 2.14, N 2.36, Si 2.40", "next_site_eV": 0.56, "neighbours_there_Å": "N 1.95, N 2.10, N 2.15, N 2.17, Si 2.31, Si 2.46, N 2.48", "guest_moves_Å": 1.3, "film's_largest_move_Å": 1.7, "lesser_sites_passed": 4}, {"top_eV": 4.43, "neighbours_at_the_top_Å": "N 1.75, N 2.00, N 2.18, N 2.53, Si 2.55", "next_site_eV": 1.54, "neighbours_there_Å": "N 1.85, N 1.90, N 2.19, N 2.28, Si 2.47, Si 2.52, N 2.61", "guest_moves_Å": 3.3, "film's_largest_move_Å": 1.7, "lesser_sites_passed": 3}, {"next_site_eV": 1.94, "neighbours_there_Å": "N 2.16, N 2.19, N 2.30, N 2.32, N 2.32, Si 2.37", "guest_moves_Å": 3.6, "film's_largest_move_Å": 1.6, "lesser_sites_passed": 9}, {"top_eV": 3.64, "neighbours_at_the_top_Å": "N 2.16, N 2.30, N 2.31, N 2.32, Si 2.49, N 2.50", "next_site_eV": 3.49, "neighbours_there_Å": "N 2.06, N 2.15, N 2.17, N 2.46, N 2.61, N 2.72", "guest_moves_Å": 2.2, "film's_largest_move_Å": 0.4, "lesser_sites_passed": 2}], "film's_bonds_changed_at_the_end": {"broken": {"Si–N": 6}, "made": {"Si–N": 7}}, "lasting_change_in_the_film_eV": 1.16}}, "cell 4": {"search": "11 paths that a learned potential proposed, 779 pulls (295 of them drawing together atoms of the film that had lost a bond) and 18 bands met 356 sites and 50 converged saddles, in 24,764 force calls, of which the last 7,386 gained little or nothing.", "r²SCAN": {"lowest_site": {"film's_bonds_changed": {"broken": {"Si–N": 7}, "made": {"Si–N": 6, "Si–Si": 1}}, "neighbours_Å": "N 2.04, N 2.17, N 2.17, N 2.26, N 2.38", "guest's_Bader_charge_e": 1.68, "cell's_moment_μB": 2.0, "guest's_Hirshfeld_moment_μB": 1.2, "highest_filled_level": {"over_the_film's_valence_edge_eV": 0.51, "share_on_the_guest": 0.72}, "film's_strain_energy_eV": 4.16}, "highest_top": {"distance_from_the_lowest_site_Å": 4.1, "film's_bonds_changed_since_then": {"broken": {"Si–N": 5, "Si–Si": 1}, "made": {"Si–N": 3}}, "guest's_Bader_charge_e": 1.7, "cell's_moment_μB": 2.0, "guest's_Hirshfeld_moment_μB": 0.9, "lowest_empty_level": {"over_the_film's_valence_edge_eV": 2.13, "share_on_the_guest": 0.6}, "film's_strain_energy_eV": 6.81}, "hops": [{"top_eV": 2.37, "neighbours_at_the_top_Å": "N 2.13, N 2.14, N 2.17, N 2.33, N 2.38, Si 2.45", "next_site_eV": 0.55, "neighbours_there_Å": "N 2.16, N 2.21, N 2.23, N 2.38, N 2.40, Si 2.45", "guest_moves_Å": 0.2, "film's_largest_move_Å": 1.4, "lesser_sites_passed": 5}, {"top_eV": 3.2, "neighbours_at_the_top_Å": "N 2.00, N 2.10, N 2.12, N 2.52, N 2.83", "next_site_eV": 2.58, "guest_moves_Å": 0.8, "film's_largest_move_Å": 1.5, "lesser_sites_passed": 1}, {"top_eV": 4.38, "neighbours_at_the_top_Å": "N 2.10, N 2.14, N 2.27, Si 2.38, N 2.50, N 2.67", "next_site_eV": 2.82, "neighbours_there_Å": "N 2.02, N 2.05, N 2.11, N 2.22, N 2.53, Si 2.57", "guest_moves_Å": 3.5, "film's_largest_move_Å": 0.2}, {"top_eV": 4.44, "next_site_eV": 2.49, "guest_moves_Å": 5.6, "film's_largest_move_Å": 0.2, "lesser_sites_passed": 3}, {"top_eV": 3.43, "neighbours_at_the_top_Å": "N 1.96, N 2.20, N 2.22, N 2.31, N 2.36, N 2.65", "next_site_eV": 1.24, "neighbours_there_Å": "N 1.87, N 2.07, N 2.13, N 2.17, N 2.31", "guest_moves_Å": 0.3, "film's_largest_move_Å": 1.5, "lesser_sites_passed": 3}, {"top_eV": 2.51, "next_site_eV": 1.41, "neighbours_there_Å": "N 1.99, N 2.17, N 2.28, N 2.32, Si 2.41, N 2.42, Si 2.51", "guest_moves_Å": 2.2, "film's_largest_move_Å": 0.4}], "film's_bonds_changed_at_the_end": {"broken": {"Si–N": 4, "Si–Si": 1}, "made": {"Si–N": 3}}, "lasting_change_in_the_film_eV": 0.0}}}, "doubts": ["Some of these results are doubtful; see the notes after them."], "notes_on_the_results": {"doubts": ["At the lowest site in cell 1, the guest binds to or undoes a flaw of the cell's own (N with 2 bonds, N with 4 bonds, Si with 5 bonds), which may hold some of the charge, and may be rarer in a real film.", "At the lowest site in cell 2, the guest binds to or undoes a flaw of the cell's own (N with 2 bonds, N with 4 bonds), which may hold some of the charge, and may be rarer in a real film.", "In cell 2 the guest leaves the film damaged, so a lower way probably exists, which may be a collective one.", "At the lowest site in cell 3, the guest binds to or undoes a flaw of the cell's own (N with 2 bonds, N with 4 bonds), which may hold some of the charge, and may be rarer in a real film.", "In cell 3 the guest leaves the film damaged, so a lower way probably exists, which may be a collective one.", "At the highest top in cell 4, in r²SCAN, r²SCAN+rVV10, PBEsol, HSE06 and DD-PBE0, much of the spin lies in the film, away from the guest.", "At the lowest site in cell 4, the guest binds to or undoes a flaw of the cell's own (N with 2 bonds, N with 4 bonds, Si with 5 bonds), which may hold some of the charge, and may be rarer in a real film."]}, "run_times": ["further relaxations at one charge, in r²SCAN at the searches' cutoff, in our DFT code, 4 runs (113 atoms): 67 to 121 s each on one H100.", "a stretch of the search for hops, in r²SCAN at the searches' cutoff, in our DFT code, 12 runs (113 atoms): 376 to 4,229 s each on one H100.", "searches for saddles and their ends with a learned potential, and not DFT, 8 runs (113 atoms): 408 to 780 s each on one shared H100.", "saddles from proposed paths, in r²SCAN at the searches' cutoff, in our DFT code, 4 runs (113 atoms): 210 to 489 s each on one H100.", "bands that could complete a lower chain, in r²SCAN at the searches' cutoff, in our DFT code, 7 runs (113 atoms): 34 to 129 s each on one H100.", "single points in r²SCAN, with the search for lower states, in our DFT code, 16 runs (112 to 113 atoms): 117 to 1,835 s each on 8 vCPUs (AMD EPYC 9755, Intel Xeon 6975P-C, Intel Xeon Platinum 8259CL, Intel Xeon Platinum 8488C).", "single points in r²SCAN, then r²SCAN+rVV10, then PBEsol, with the search for lower states, in our DFT code, 11 runs (113 atoms): 172 to 380 s each on 8 vCPUs (AMD EPYC 9755, Intel Xeon 6975P-C).", "single points in HSE06, then DD-PBE0, with the search for lower states, in our DFT code, 11 runs (113 atoms): 26 to 43 s each on one H100.", "relaxations of the film with the guest taken out, in r²SCAN at the searches' cutoff, in our DFT code, 4 runs (112 atoms): 183 to 381 s each on 4 vCPUs (AMD EPYC 9755)."]}